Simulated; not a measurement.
{"formula": "Sr3Si5", "space_group": "Fdd2", "property": "orbital make-up of the electronic states", "method": {"name": "r²SCAN, with Löwdin's projections of the states", "program": "our DFT code", "known_error": "In our tests on 61 crystals, our DFT code and VASP agreed within 0.05 eV on a centre and 1 point on a share nine times in ten, but another choice of orbitals often changes a share by 10 to 60% of itself, and typically moves a centre by 0.1 eV, or by 0.3 for an early metal's d and 0.7 for a metal's p."}, "notes": ["Our DFT code projects the states on free atoms' orbitals, made orthogonal by Löwdin's method, and our own script averages over energy, so counts and shares are approximate.", "A shell's centre is the mean energy of the middle 80% of its filled states, over all its element's atoms, and its marks are the means around their 10% and 90% points. Its count includes its share of the bonds, so a formally empty shell has one too.", "Energies are from the Fermi level, and states are counted down to −17 eV. A shell may have gaps between its marks, so its centre is a mean and needn't be a level. Weight in a distant band can pull a mark far out, and the centre too.", "Densities of states are of both spins, and are converged to about 5%, except beside narrow peaks and in dips. Those at the Fermi level are averaged over about 0.1 eV, so beside a steep edge they take in its tail.", "The rest of the states lies in shells that aren't named, such as most elements' outer s, or in no orbital, as between the atoms. Most metals' empty p shells aren't projected on, so their neighbours' counts and shares take in part of that weight.", "The empty d shell of Sr is projected on for the shares, and not for the counts.", "The d shell of Sr is wide enough to take in part of the neighbours' states, so its weight at the Fermi level can be too high."], "caution": "The crystal's structure or ground state is in some doubt; see the notes after the results.", "values": {"filled_shells": {"Si 3p": {"electrons_per_atom": 3.3, "centre_eV": -2.62, "lower_mark_eV": -6.9, "upper_mark_eV": -0.6}}, "states_at_the_fermi_level_per_eV_per_atom": 0.18, "mean_states_per_eV_per_atom_in_ranges_from_the_fermi_level": {"−1.5 to 0 eV": 0.49, "−0.3 to 0 eV": 0.5, "0 to 0.3 eV": 0.16, "0 to 1.5 eV": 0.31}, "shares_at_the_fermi_level_percent": {"Si 3p": 61, "Sr 4d": 30, "the rest": 9}, "states_at_the_fermi_level_per_eV_per_atom_of_its_element": {"Sr 4d": 0.15, "Si 3p": 0.18}}, "structure": {"cell": {"a": 6.149, "b": 18.677, "c": 14.27}, "sites": [["Sr", "8a", 0, 0, 0], ["Sr", "16b", 0.0311, 0.1699, 0.5061], ["Si", "8a", 0, 0, 0.5818], ["Si", "16b", 0.0307, 0.1585, 0.0829], ["Si", "16b", 0.0301, 0.1696, 0.9177]], "relaxed_in": "r²SCAN", "starting_structure": "a calculated one from the Alexandria database"}, "ground_state": {"method": "r²SCAN", "program": "our DFT code", "energy_above_hull_meV_per_atom": 29, "magnetic_order": "none"}, "notes_on_the_results": {"notes": ["Within 1.5 eV of the Fermi level the density of states, per eV and atom and averaged over about 0.1 eV, is highest (0.61) at the lower end of that range. Within 1.5 eV of the Fermi level it is lowest (0.14) at +0.10 eV.", "The remaining notes are on the crystal's structure and ground state.", "Another structure of this formula, one built by analogy with a form of Yb₃Si₅, in space group P-62m, lies 17 meV per atom below the crystal.", "The ground state's bands, in r²SCAN, touch or overlap only slightly, and that functional can close a real gap."]}, "run_times": {"this_property": ["Our DFT code, r²SCAN single point with density of states, 2 runs (16 atoms, 7×7×7 k-mesh, 12×12×12 k-mesh for the density of states): 3.4 to 4.1 min each on 16 vCPUs (Intel Xeon).", "Of these, the runs added for the analysis of the shells (methods run: r²SCAN) used 55 vCPU-minutes.", "Of these, the runs added for the analysis of the Fermi level (methods run: r²SCAN) used 65 vCPU-minutes.", "A calculation may also rest on runs that weren't added for it."]}}